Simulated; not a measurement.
{"title": "Al(CH₃)₃(g) + NH₂* → NH(Al(CH₃)₂)* + CH₄(g), at a surface Ga atom on GaN(10-10)", "sort": "exchange with a surface group", "process": "epitaxy on GaN from the vapour, or its doping, pretreatment or contamination", "equation": "Al(CH₃)₃(g) + NH₂* → NH(Al(CH₃)₂)* + CH₄(g)", "surface": "GaN(10-10): the unreconstructed m-plane. It is clean but for the reacting site. The site is two bonded surface atoms (Ga and N), of which the first bears NH₂ and the second H. The step takes place at the first of those two atoms. In the equation, * marks a group on the surface.", "molecules": ["trimethylaluminium"], "series": [{"series": "exchange with a surface group, as the reaction changes (crystal: GaN; face: (10-10); cover of the other sites: none; other atom's group: H; at a surface Ga atom)", "what_changes": "the reaction", "here": "Al(CH₃)₃(g) + NH₂* → NH(Al(CH₃)₂)* + CH₄(g)"}, {"series": "exchange with a surface group, as the crystal changes (reaction: Al(CH₃)₃(g) + NH₂* → NH(Al(CH₃)₂)* + CH₄(g); face: (10-10); cover of the other sites: none; other atom's group: H)", "what_changes": "the crystal", "here": "GaN, at a surface Ga atom"}], "method": {"slab": "The slab has 6 atomic layers, and was built at the bulk's r²SCAN+rVV10 lattice constants. Its lowest two layers are held, as is the underside's ending of H. The top's reconstruction and cover were chosen, and weren't tested against others. For this record DFT relaxed all but the 48 held atoms of the slab's 116 (Ga₄₈N₄₉H₁₉), in a periodic cell of 12.71 by 10.35 Å at 90° (1.32 nm²) that is 27.5 Å high.", "dft": "Plane-wave PAW DFT in our DFT code, with a cutoff of 510 eV (around which the plane waves fade out), a 2×2 mesh of k-points shifted from Γ by 0.5 and 0.5 of a step, Gaussian smearing of 0.02 eV and a dipole correction. Each gas is one molecule in a box, at the same cutoff. Structures were converged on r²SCAN+rVV10's own forces, to 0.03 eV/Å unless a doubt says otherwise, by our optimiser, in which a learned potential only chooses the next point. Each energy is then a single point with a search for lower electronic states, magnetic ones included. The values in HSE06-D3(BJ), rev-vdW-DF2, RPBE and ωB97M-V are such single points on r²SCAN+rVV10's structures, and not those methods' own minima or saddles. RPBE has no dispersion term, so can put a state that dispersion binds, as it does a large adsorbed molecule, far too high.", "search": "Paths were searched with the potential PET-MAD (PET-MAD-S 1.6, learned from r²SCAN without spin), with D3(BJ) added. From 2 choices of reacting atoms it relaxed 112 poses with the bonds half made, tried to climb from 16 of them to saddles, and drove the bonds from 10 other starts, and found 26 paths, repeats included. 3 of the lowest paths were then tried in DFT. The record gives one that runs downhill from the gas if there is one, and otherwise the lowest, preferring those without side reactions. Each saddle has a negative curvature in DFT, and was followed down on both sides. A lower path, or another reaction altogether, may exist. Any barrier between the gas and the path's start wasn't searched for in DFT.", "zero_point_terms": "They are harmonic, from the vibrations of 17 atoms at and around the reacting bonds, with all the others held. Each is for r²SCAN+rVV10's own states, and needn't suit a method whose value is between others.", "warnings": "The optimiser's points go through the program's interface for dynamics, which can warn of a trajectory's energy whenever the search jumps to an unrelated structure. A real change of electronic state at a given structure shows against its single point, and is then listed as a doubt."}, "known_errors": ["This sort of step hasn't been checked against measurements. Where 17 of our saddles' energies from the gas were set against experiments, mostly for small molecules on silicon and metals, r²SCAN+rVV10 was off by 0.38 eV on average (70% of their mean size), and too low in 16. On the same structures the error was 0.30 eV (55%) in rev-vdW-DF2, 0.28 eV (51%) in RPBE.", "In 94 random steps of this kind, a second search with two to four times the tries found a path more than 0.1 eV lower, or one with no barrier, in 6, where barriers averaged 1.0 eV. Six slower ones hadn't ended, and neither search can find a mechanism that wasn't among its routes.", "On our structures, mostly of non-metals, VASP's single points repeated 133 of r²SCAN+rVV10's barriers to 0.008 eV on average (1% of their mean size), and 159 reaction energies to 0.012 eV (1%). A finer k-mesh moved such values by under 0.01 eV on average (under 1%), and by 0.17 eV at most.", "Energies are electronic ones, extrapolated to no smearing, with no zero-point, thermal or entropy terms and no spin–orbit coupling. They hold for this slab and coverage, and the slab's size wasn't varied for this case."], "doubts": ["Some of these results are doubtful; see the notes after them."], "reacting_bonds": {"site_and_mechanism": "the two bonds swap partners", "bonds_to_form": ["Al117–N114", "C118–H116"], "bonds_to_break": ["Al117–C118", "N114–H116"]}, "outcome": "One saddle was found on the path.", "values": [{"quantity": "barrier", "definition": "The energy of the saddle less that of the path's start.", "eV": {"r²SCAN+rVV10": 1.75, "HSE06-D3(BJ)": 1.8, "rev-vdW-DF2": 1.71, "RPBE": 1.7, "ωB97M-V": 1.94}, "agreement": "The slab's 4 methods with dispersion span 0.23 eV, or 13% of r²SCAN+rVV10's value.", "zero_point_term_to_add_eV": {"r²SCAN+rVV10": -0.17}}, {"quantity": "saddle's energy from the gas", "definition": "The energy of the saddle less that of the reactants apart. It's negative where the saddle lies below the gas's level.", "eV": {"r²SCAN+rVV10": -0.51, "HSE06-D3(BJ)": -0.59, "rev-vdW-DF2": -0.23, "RPBE": 0.59, "ωB97M-V": -0.32}, "agreement": "The slab's 4 methods with dispersion agree on the sign, and span 0.36 eV, or 71% of r²SCAN+rVV10's value. RPBE, without dispersion, has the opposite sign to r²SCAN+rVV10.", "zero_point_term_to_add_eV": {"r²SCAN+rVV10": -0.06}}, {"quantity": "reverse barrier", "definition": "The energy of the saddle less that of the path's end.", "eV": {"r²SCAN+rVV10": 1.41, "HSE06-D3(BJ)": 1.48, "rev-vdW-DF2": 1.41, "RPBE": 1.35, "ωB97M-V": 1.63}, "agreement": "The slab's 4 methods with dispersion span 0.22 eV, or 16% of r²SCAN+rVV10's value.", "zero_point_term_to_add_eV": {"r²SCAN+rVV10": -0.08}}, {"quantity": "adsorption energy", "definition": "The energy of the path's start less that of the reactants apart. It's negative where the gas binds. The value includes a change of the surface's own, in which Ga3–N114 parted. Only places near the reacting sites were searched.", "eV": {"r²SCAN+rVV10": -2.26, "HSE06-D3(BJ)": -2.39, "rev-vdW-DF2": -1.94, "RPBE": -1.11, "ωB97M-V": -2.26}, "agreement": "The slab's 4 methods with dispersion agree on the sign, and span 0.45 eV, or 20% of r²SCAN+rVV10's value. RPBE, without dispersion, has the same sign as r²SCAN+rVV10.", "zero_point_term_to_add_eV": {"r²SCAN+rVV10": 0.11}}, {"quantity": "reaction energy", "definition": "The energy of the products apart less that of the reactants apart. It's negative where the step releases energy. The surface after was relaxed from this path's end, and may not be in its lowest form.", "eV": {"r²SCAN+rVV10": -1.82, "HSE06-D3(BJ)": -1.95, "rev-vdW-DF2": -1.56, "RPBE": -0.8, "ωB97M-V": -1.85}, "agreement": "The slab's 4 methods with dispersion agree on the sign, and span 0.39 eV, or 21% of r²SCAN+rVV10's value. RPBE, without dispersion, has the same sign as r²SCAN+rVV10.", "zero_point_term_to_add_eV": {"r²SCAN+rVV10": -0.02}}, {"quantity": "reaction energy to the lowest product found", "definition": "The same equation's energy, to the lowest product of a separate search over sites and conformers, which a learned potential proposed and DFT relaxed. No path to that product was calculated. This case's series take this value. In it N114 is bonded to H115, Al117, Ga2 and Ga1; Al117 is bonded to N5, N114, C122 and C126.", "eV": {"r²SCAN+rVV10": -2.41, "HSE06-D3(BJ)": -2.54, "rev-vdW-DF2": -2.2, "RPBE": -1.53, "ωB97M-V": -2.43}, "agreement": "The slab's 4 methods with dispersion agree on the sign, and span 0.34 eV, or 14% of r²SCAN+rVV10's value. RPBE, without dispersion, has the same sign as r²SCAN+rVV10."}, {"quantity": "reaction energy before anything leaves", "definition": "The energy of the path's end less that of the reactants apart.", "eV": {"r²SCAN+rVV10": -1.92, "HSE06-D3(BJ)": -2.07, "rev-vdW-DF2": -1.64, "RPBE": -0.76, "ωB97M-V": -1.95}, "agreement": "The slab's 4 methods with dispersion agree on the sign, and span 0.43 eV, or 22% of r²SCAN+rVV10's value. RPBE, without dispersion, has the same sign as r²SCAN+rVV10.", "zero_point_term_to_add_eV": {"r²SCAN+rVV10": 0.02}}, {"quantity": "desorption energy of what leaves", "definition": "The energy of the products apart less that of the path's end. It includes the surface's relaxation afterwards, and no barrier to it was searched for.", "eV": {"r²SCAN+rVV10": 0.1, "HSE06-D3(BJ)": 0.12, "rev-vdW-DF2": 0.09, "RPBE": -0.05, "ωB97M-V": 0.1}, "agreement": "The slab's 4 methods with dispersion agree on the sign, and span 0.03 eV. RPBE, without dispersion, has the opposite sign to r²SCAN+rVV10.", "zero_point_term_to_add_eV": {"r²SCAN+rVV10": -0.04}}], "rate_constants": {"about": "log₁₀ of rates in s⁻¹ over one saddle at one site, by harmonic transition-state theory. Each takes its method's energies, and r²SCAN+rVV10's quantum vibrations of the atoms that the zero-point terms cover, with those under 50 cm⁻¹ raised to that. The spread is that of the methods with dispersion. It isn't the whole error, since tunnelling, other paths, anharmonic motion and the other atoms' entropy are left out. None is given where a barrier is too low for the theory, or from a molecule that the method binds by under 3kT. They haven't been checked against measurements, and aren't rates of growth or etching.", "tables": [{"of": "From the gas over the saddle. It's for a free site and an ideal gas at 1 Torr, and holds while adsorbed molecules mostly desorb again. None is given where they would mostly fill the site.", "rates": [{"celsius": 700, "log10_per_second": {"r²SCAN+rVV10": 3.2, "HSE06-D3(BJ)": 3.6, "rev-vdW-DF2": 1.7, "RPBE": -2.5, "ωB97M-V": 2.2}, "spread_in_decades": 1.9}, {"celsius": 900, "log10_per_second": {"r²SCAN+rVV10": 2.8, "HSE06-D3(BJ)": 3.1, "rev-vdW-DF2": 1.6, "RPBE": -1.9, "ωB97M-V": 2.0}, "spread_in_decades": 1.5}, {"celsius": 1100, "log10_per_second": {"r²SCAN+rVV10": 2.5, "HSE06-D3(BJ)": 2.8, "rev-vdW-DF2": 1.5, "RPBE": -1.5, "ωB97M-V": 1.9}, "spread_in_decades": 1.3}]}, {"of": "From the path's start over the saddle. The molecule can desorb instead, so this doesn't rank gases by how readily they react.", "rates": [{"celsius": 700, "log10_per_second": {"r²SCAN+rVV10": 5.6, "HSE06-D3(BJ)": 5.3, "rev-vdW-DF2": 5.7, "RPBE": 5.8, "ωB97M-V": 4.6}, "spread_in_decades": 1.1}, {"celsius": 900, "log10_per_second": {"r²SCAN+rVV10": 7.0, "HSE06-D3(BJ)": 6.8, "rev-vdW-DF2": 7.2, "RPBE": 7.2, "ωB97M-V": 6.2}, "spread_in_decades": 1.0}, {"celsius": 1100, "log10_per_second": {"r²SCAN+rVV10": 8.1, "HSE06-D3(BJ)": 7.9, "rev-vdW-DF2": 8.2, "RPBE": 8.2, "ωB97M-V": 7.4}, "spread_in_decades": 0.8}]}]}, "notes": ["The search met a form of the surface 0.08 eV below the one that it began from, and energies count from the lower. A state that doesn't share that form may be too high by about as much."], "states": {"about": "All of these are r²SCAN+rVV10's, unless a key names another method. An atom's number is its place in the cell, and a bonded neighbour is any atom within about 1.3 times the sum of the covalent radii, which at a saddle can be a mere contact. Energies count from the surface before the step, with any arriving gas far away. An imaginary wavenumber is from DFT's curvature along a direction that the optimiser's model gave, so its size is a lower limit. Stiff vibrations are the harmonic ones above 1300 cm⁻¹, of the atoms around the reacting bonds alone. A slab's gap and edges are those of the whole thin slab at its k-points, surface states and underside included, so they aren't the material's own. Those points omit Γ, so they can overstate even the slab's gap, and serve only to compare states. Where a molecule has no bound empty level, its LUMO is a state of its box. The dipole is the whole cell's, and is positive where its positive end is on top.", "in_order": [{"state": "the surface before the step", "is": "a minimum", "lengths_Å": {"N114–H116": 1.02}, "stiff_vibrations_per_cm": [1561, 3441, 3538], "bonded_neighbours_Å": {"N114": "H116 1.02, H115 1.02, Ga2 2.02, Ga3 2.15", "H116": "N114 1.02"}, "bader_charges_e": {"N114": -1.27, "H116": 0.37}, "gap_eV": {"r²SCAN+rVV10": 2.52, "HSE06-D3(BJ)": 3.35}, "band_edges_from_the_vacuum_eV": {"r²SCAN+rVV10": {"highest_filled": -5.25, "lowest_empty": -2.73}, "HSE06-D3(BJ)": {"highest_filled": -5.68, "lowest_empty": -2.33}}, "dipole_e_Å": 0.55}, {"state": "the arriving gas", "is": "a molecule of AlC₃H₉", "lengths_Å": {"Al117–C118": 1.95}, "bonded_neighbours_Å": {"Al117": "C126 1.95, C122 1.95, C118 1.95", "C118": "H120 1.09, H121 1.09, H119 1.10, Al117 1.95"}, "bader_charges_e": {"Al117": 2.35, "C118": -0.75}, "homo_lumo_gap_eV": {"r²SCAN+rVV10": 5.76, "HSE06-D3(BJ)": 6.41}}, {"state": "the path's start", "is": "a minimum", "energy_eV": -2.26, "lengths_Å": {"Al117–N114": 1.93, "C118–H116": 3.18, "Al117–C118": 1.96, "N114–H116": 1.02}, "bonded_neighbours_Å": {"N114": "H116 1.02, H115 1.04, Al117 1.93, Ga2 1.99", "H116": "N114 1.02", "Al117": "N114 1.93, C122 1.95, C118 1.96, C126 2.30, H127 2.01", "C118": "H119 1.09, H120 1.10, H121 1.10, Al117 1.96"}, "bader_charges_e": {"N114": -1.5, "H116": 0.37, "Al117": 2.41, "C118": -0.73, "sum over the atoms from the gas": 0.29}, "gap_eV": {"r²SCAN+rVV10": 2.33, "HSE06-D3(BJ)": 3.17}, "dipole_e_Å": 0.47, "other_bonds_since_the_reactants": "Ga1–C126 and Al117–H127 formed, and Ga3–N114 parted"}, {"state": "the saddle", "is": "a saddle", "energy_eV": -0.51, "lengths_Å": {"Al117–N114": 1.88, "C118–H116": 1.41, "Al117–C118": 2.19, "N114–H116": 1.37}, "angles_deg": {"C118–Al117–N114": 84, "H116–N114–Al117": 64, "Al117–C118–H116": 54, "N114–H116–C118": 158}, "imaginary_wavenumber_per_cm": 1359, "bonded_neighbours_Å": {"N114": "H115 1.02, Al117 1.88, Ga2 1.89", "H116": "Al117 1.78", "Al117": "H116 1.78, N114 1.88, C122 1.95, C126 1.99, C118 2.19", "C118": "H120 1.09, H121 1.09, H119 1.10, Al117 2.19"}, "bader_charges_e": {"N114": -1.6, "H116": 0.34, "Al117": 2.42, "C118": -0.55}, "gap_eV": {"r²SCAN+rVV10": 2.63, "HSE06-D3(BJ)": 3.47}, "dipole_e_Å": 0.39, "other_bonds_since_the_reactants": "Ga1–C126 formed, and Ga3–N114 parted"}, {"state": "the path's end", "is": "a minimum", "energy_eV": -1.92, "lengths_Å": {"Al117–N114": 1.83, "C118–H116": 1.09, "Al117–C118": 3.95, "N114–H116": 2.71}, "bonded_neighbours_Å": {"N114": "H115 1.02, Al117 1.83, Ga2 1.86", "H116": "C118 1.09", "Al117": "N114 1.83, N14 2.07, C122 1.97, C126 2.08", "C118": "H120 1.09, H121 1.09, H119 1.09, H116 1.09"}, "bader_charges_e": {"N114": -1.66, "H116": 0.03, "Al117": 2.43, "C118": 0.0}, "gap_eV": {"r²SCAN+rVV10": 2.12, "HSE06-D3(BJ)": 3.05}, "dipole_e_Å": -0.07, "other_bonds_since_the_reactants": "N14–Al117 formed, and Ga3–N114 parted"}, {"state": "the surface after the step", "is": "a minimum", "lengths_Å": {"Al117–N114": 1.83}, "bonded_neighbours_Å": {"N114": "H115 1.02, Al117 1.83, Ga2 1.86", "Al117": "N114 1.83, N14 2.07, C122 1.97, C126 2.08"}, "bader_charges_e": {"N114": -1.67, "Al117": 2.43}, "gap_eV": {"r²SCAN+rVV10": 2.1, "HSE06-D3(BJ)": 3.02}, "band_edges_from_the_vacuum_eV": {"r²SCAN+rVV10": {"highest_filled": -5.58, "lowest_empty": -3.48}, "HSE06-D3(BJ)": {"highest_filled": -6.13, "lowest_empty": -3.11}}, "dipole_e_Å": -0.05, "other_bonds_since_the_reactants": "N14–Al117 formed, and Ga3–N114 parted"}, {"state": "the leaving gas", "is": "a molecule of CH₄", "lengths_Å": {"C118–H116": 1.09}, "bonded_neighbours_Å": {"H116": "C118 1.09", "C118": "H120 1.09, H116 1.09, H121 1.09, H119 1.09"}, "bader_charges_e": {"H116": -0.01, "C118": 0.02}, "homo_lumo_gap_eV": {"r²SCAN+rVV10": 9.74, "HSE06-D3(BJ)": 10.18}}]}, "structures": {"about": "Positions in Å of the reacting groups and the atoms that hold them, with the vacuum along +z. The slab is periodic in its plane, so two bonded atoms may be printed a cell apart. The minima and saddles are r²SCAN+rVV10's.", "the path's start": "Ga1 1.57 2.65 13.96; Ga2 4.74 2.53 13.89; N14 4.77 -0.63 13.88; N114 4.88 1.69 15.69; H115 4.99 0.71 15.36; H116 5.79 1.95 16.07; Al117 3.64 1.62 17.17; C118 3.90 3.21 18.29; H119 3.08 3.34 19.01; H120 4.82 3.13 18.87; H121 3.96 4.14 17.71; C122 3.47 -0.19 17.85; H123 2.63 -0.30 18.55; H124 3.31 -0.91 17.04; H125 4.37 -0.51 18.39; C126 1.78 1.99 15.86; H127 2.35 2.85 16.22; H128 2.26 1.01 15.70; H129 0.88 1.87 16.45", "the saddle": "Ga1 1.59 2.69 13.78; Ga2 4.78 2.52 13.98; N14 4.76 -0.66 13.86; N114 4.92 1.98 15.78; H115 5.75 1.40 15.88; H116 4.69 2.69 16.93; Al117 3.55 1.33 16.90; C118 4.09 3.04 18.15; H119 3.32 2.61 18.81; H120 4.99 3.11 18.77; H121 3.74 4.05 17.92; C122 3.77 -0.35 17.86; H123 3.06 -0.48 18.67; H124 3.63 -1.18 17.17; H125 4.77 -0.45 18.29; C126 1.82 1.87 16.09; H127 2.01 2.92 15.83; H128 1.75 1.13 15.27; H129 0.88 1.83 16.65", "the path's end": "Ga1 1.65 2.64 13.84; Ga2 4.85 2.54 14.00; N14 4.69 -0.60 13.99; N114 5.22 1.85 15.68; H115 6.22 1.87 15.86; H116 4.25 2.50 18.12; Al117 4.27 0.29 15.80; C118 3.65 2.48 19.03; H119 3.24 1.48 19.17; H120 4.27 2.75 19.88; H121 2.83 3.19 18.94; C122 4.57 -1.19 17.05; H123 4.33 -0.98 18.09; H124 3.97 -2.07 16.77; H125 5.63 -1.51 17.03; C126 2.43 1.26 15.87; H127 2.72 2.32 15.78; H128 1.75 0.85 15.11; H129 1.89 1.19 16.82"}, "notes_on_the_results": {"doubts": ["As relaxed, the surface differs from the surface as it was built and described: it has gained 1 Ga–N bond."]}, "run_times": ["relaxations with the learned potential PET-MAD and D3(BJ) (116 atoms): 81 s on 8 vCPUs (AMD EPYC).", "search for the step's paths with the learned potential PET-MAD and D3(BJ) (129 atoms): 1,418 s on 16 vCPUs (Intel Xeon).", "r²SCAN+rVV10 relaxation in our DFT code, with the learned potential PET-MAD choosing the steps, 9 runs (116 to 129 atoms): 61 to 519 s each on 16 vCPUs (AMD EPYC, AMD EPYC 9755, Intel Xeon 6975P-C).", "r²SCAN+rVV10 single point in our DFT code, with a search for lower electronic states, 12 runs (116 to 129 atoms): 109 to 522 s each on 16 vCPUs (AMD EPYC, Intel Xeon).", "r²SCAN+rVV10 relaxation of a molecule in our DFT code, with the learned potential PET-MAD choosing the steps, 2 runs (5 to 13 atoms): 12 to 23 s each on 8 vCPUs (AMD EPYC).", "r²SCAN+rVV10 single point of a molecule in our DFT code, with a search for lower electronic states, 2 runs (5 to 13 atoms): 15 to 24 s each on 8 vCPUs (AMD EPYC).", "r²SCAN+rVV10 search for saddles and their ends in our DFT code, with the learned potential PET-MAD choosing the steps (129 atoms): 1,904 s on 16 vCPUs (Intel Xeon).", "search for the lowest product with the learned potential PET-MAD and D3(BJ) (129 atoms): 415 s on 16 vCPUs (AMD EPYC).", "rev-vdW-DF2 single point in our DFT code, with a search for lower electronic states, 2 runs (116 to 124 atoms): 81 to 239 s each on 16 vCPUs (AMD EPYC, Intel Xeon).", "RPBE single point in our DFT code, with a search for lower electronic states, 2 runs (116 to 124 atoms): 71 to 82 s each on 16 vCPUs (AMD EPYC).", "HSE06-D3(BJ) single point in our DFT code, with a search for lower electronic states, 2 runs (116 to 124 atoms): 25 to 34 s each on one H100.", "ωB97M-V single point in our DFT code, with a search for lower electronic states, 2 runs (116 to 124 atoms): 68 to 71 s each on one H100.", "rev-vdW-DF2 single point of a molecule in our DFT code, with a search for lower electronic states, 2 runs (5 to 13 atoms): 16 to 22 s each on 8 vCPUs (AMD EPYC, Intel Xeon).", "RPBE single point of a molecule in our DFT code, with a search for lower electronic states, 2 runs (5 to 13 atoms): 6 to 10 s each on 8 vCPUs (AMD EPYC).", "HSE06-D3(BJ) single point of a molecule in our DFT code, with a search for lower electronic states, 2 runs (5 to 13 atoms): 17 to 24 s each on 8 vCPUs (AMD EPYC, Intel Xeon).", "ωB97M-V single point of a molecule in our DFT code, with a search for lower electronic states, 2 runs (5 to 13 atoms): 28 to 51 s each on 8 vCPUs (AMD EPYC).", "rev-vdW-DF2 single points on 4 structures in our DFT code, with a search for lower electronic states (129 atoms): 613 s on 16 vCPUs (AMD EPYC).", "RPBE single points on 4 structures in our DFT code, with a search for lower electronic states (129 atoms): 561 s on 16 vCPUs (Intel Xeon).", "HSE06-D3(BJ) single points on 4 structures in our DFT code, with a search for lower electronic states (129 atoms): 3,873 s on 16 vCPUs (AMD EPYC).", "a run of our DFT code that needed more memory (124 atoms): 3,701 s on 16 vCPUs (Intel Xeon).", "ωB97M-V single points on 4 structures in our DFT code, with a search for lower electronic states (129 atoms): 12,888 s on 32 vCPUs (Intel Xeon).", "r²SCAN+rVV10 force constants by finite differences in our DFT code, 5 runs (116 to 129 atoms): 408 to 4,495 s each on 16 vCPUs (AMD EPYC, Intel Xeon).", "r²SCAN+rVV10 force constants by finite differences in our DFT code, 2 runs (5 to 13 atoms): 118 to 209 s each on 8 vCPUs (AMD EPYC, Intel Xeon)."]}